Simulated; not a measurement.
{"formula": "Ag2Bi2Al2S3Cl8", "space_group": "P-62c", "property": "infrared spectrum", "method": {"name": "r²SCAN+rVV10, from the harmonic vibrations at Γ and the Born charges, with the response to a field in r²SCAN", "program": "dft", "known_error": "In our tests of r²SCAN on 200 measured infrared and Raman lines of 41 crystals, half of the frequencies were within 1.6% and nine in ten within 7%, soft ones worst, but no intensity was compared with a measurement."}, "notes": ["By symmetry, the optical modes are 8A1′ + 14E″, seen in Raman spectra alone; 8A2″, seen in infrared spectra alone; 19E′, seen in both Raman and infrared spectra; and 9A1″ + 8A2′, seen in neither.", "Only a few kinds of bond are examined in naming a mode's motion, so it may also stretch others.", "The lines are at their harmonic, transverse frequencies. Stability away from Γ wasn't calculated. Intensities are areas, averaged over directions and for a mole of the formula as it's written. A relative one has the largest as 100, and is null where symmetry forbids the line. Brackets give the direction of the field that is absorbed. Only the main shares of the kinetic energy are given.", "The values leave out spin–orbit coupling.", "The remaining notes are on the crystal's structure and ground state.", "r²SCAN+rVV10 puts Cu's and Ag's filled d levels too high, so such a compound's gap is typically 1 to 2 eV too narrow, and can close.", "With spin–orbit coupling a gap in r²SCAN+rVV10 is usually too narrow, so it needn't be nearer the real one than the gap without."], "caution": "Some of these results are doubtful; see the notes after them.", "values": {"infrared_active_lines": 27, "strongest_line_cm-1": 524, "its_intensity_km_per_mol": 1322, "total_intensity_km_per_mol": 3932, "highest_polar_longitudinal_frequency_cm-1": 564, "lines": [{"frequency_cm-1": 14, "symmetry": "E′ (⊥ c)", "relative_intensity": 0, "raman_active": true, "kinetic_energy": "Bi 47%, Ag 26%"}, {"frequency_cm-1": 33, "symmetry": "E″", "relative_intensity": null, "raman_active": true, "kinetic_energy": "Cl 82%", "motion": "shifts AlCl₄ groups"}, {"frequency_cm-1": 33, "symmetry": "A1″", "relative_intensity": null, "raman_active": false, "kinetic_energy": "Ag 49%, Bi 28%"}, {"frequency_cm-1": 37, "symmetry": "E″", "relative_intensity": null, "raman_active": true, "kinetic_energy": "Bi 47%, Cl 43%"}, {"frequency_cm-1": 38, "symmetry": "E′ (⊥ c)", "relative_intensity": 5, "raman_active": true, "kinetic_energy": "Cl 79%"}, {"frequency_cm-1": 42, "symmetry": "A2″ (∥ c)", "relative_intensity": 0, "raman_active": false, "kinetic_energy": "Ag 99%"}, {"frequency_cm-1": 43, "symmetry": "A1″", "relative_intensity": null, "raman_active": false, "kinetic_energy": "Ag 98%"}, {"frequency_cm-1": 43, "symmetry": "E″", "relative_intensity": null, "raman_active": true, "kinetic_energy": "Bi 66%, Cl 28%"}, {"frequency_cm-1": 47, "symmetry": "A2″ (∥ c)", "relative_intensity": 0, "raman_active": false, "kinetic_energy": "Ag 75%, Bi 20%"}, {"frequency_cm-1": 48, "symmetry": "A1″", "relative_intensity": null, "raman_active": false, "kinetic_energy": "Ag 46%, Bi 46%"}, {"frequency_cm-1": 53, "symmetry": "E′ (⊥ c)", "relative_intensity": 4, "raman_active": true, "kinetic_energy": "Cl 76%"}, {"frequency_cm-1": 53, "symmetry": "E″", "relative_intensity": null, "raman_active": true, "kinetic_energy": "Cl 47%, Bi 47%"}, {"frequency_cm-1": 57, "symmetry": "E″", "relative_intensity": null, "raman_active": true, "kinetic_energy": "Cl 69%, Bi 20%"}, {"frequency_cm-1": 58, "symmetry": "E′ (⊥ c)", "relative_intensity": 0, "raman_active": true, "kinetic_energy": "Cl 64%, Ag 19%"}, {"frequency_cm-1": 64, "symmetry": "E′ (⊥ c)", "relative_intensity": 0, "raman_active": true, "kinetic_energy": "Ag 69%, Bi 18%"}, {"frequency_cm-1": 65, "symmetry": "E′ (⊥ c)", "relative_intensity": 0, "raman_active": true, "kinetic_energy": "Ag 62%, Bi 22%"}, {"frequency_cm-1": 71, "symmetry": "E″", "relative_intensity": null, "raman_active": true, "kinetic_energy": "Cl 96%", "motion": "turns AlCl₄ groups"}, {"frequency_cm-1": 71, "symmetry": "E′ (⊥ c)", "relative_intensity": 0, "raman_active": true, "kinetic_energy": "Cl 92%", "motion": "turns AlCl₄ groups"}, {"frequency_cm-1": 72, "symmetry": "A2′", "relative_intensity": null, "raman_active": false, "kinetic_energy": "Cl 84%", "motion": "shifts AlCl₄ groups"}, {"frequency_cm-1": 81, "symmetry": "A2″ (∥ c)", "relative_intensity": 7, "raman_active": false, "kinetic_energy": "Cl 58%, Bi 28%", "motion": "shifts AlCl₄ groups"}, {"frequency_cm-1": 86, "symmetry": "A1′", "relative_intensity": null, "raman_active": true, "kinetic_energy": "Cl 85%", "motion": "shifts AlCl₄ groups"}, {"frequency_cm-1": 91, "symmetry": "A1′", "relative_intensity": null, "raman_active": true, "kinetic_energy": "Cl 96%", "motion": "turns AlCl₄ groups"}, {"frequency_cm-1": 94, "symmetry": "A1″", "relative_intensity": null, "raman_active": false, "kinetic_energy": "Cl 71%", "motion": "shifts AlCl₄ groups"}, {"frequency_cm-1": 95, "symmetry": "A2′", "relative_intensity": null, "raman_active": false, "kinetic_energy": "Cl 90%", "motion": "turns AlCl₄ groups"}, {"frequency_cm-1": 97, "symmetry": "A2″ (∥ c)", "relative_intensity": 3, "raman_active": false, "kinetic_energy": "Cl 98%", "motion": "turns AlCl₄ groups"}, {"frequency_cm-1": 99, "symmetry": "A1″", "relative_intensity": null, "raman_active": false, "kinetic_energy": "Cl 96%", "motion": "turns AlCl₄ groups"}, {"frequency_cm-1": 114, "symmetry": "E′ (⊥ c)", "relative_intensity": 0, "raman_active": true, "kinetic_energy": "Ag 77%, Bi 21%"}, {"frequency_cm-1": 114, "symmetry": "E′ (⊥ c)", "relative_intensity": 0, "raman_active": true, "kinetic_energy": "Ag 78%, Bi 22%"}, {"frequency_cm-1": 123, "symmetry": "E′ (⊥ c)", "relative_intensity": 0, "raman_active": true, "kinetic_energy": "Cl 96%", "motion": "bends AlCl₄ groups"}, {"frequency_cm-1": 124, "symmetry": "E″", "relative_intensity": null, "raman_active": true, "kinetic_energy": "Cl 97%", "motion": "bends AlCl₄ groups"}, {"frequency_cm-1": 124, "symmetry": "A1′", "relative_intensity": null, "raman_active": true, "kinetic_energy": "Bi 92%"}, {"frequency_cm-1": 127, "symmetry": "A2′", "relative_intensity": null, "raman_active": false, "kinetic_energy": "Bi 88%"}, {"frequency_cm-1": 131, "symmetry": "E′ (⊥ c)", "relative_intensity": 3, "raman_active": true, "kinetic_energy": "Cl 98%", "motion": "bends AlCl₄ groups"}, {"frequency_cm-1": 131, "symmetry": "E″", "relative_intensity": null, "raman_active": true, "kinetic_energy": "Cl 98%", "motion": "bends AlCl₄ groups"}, {"frequency_cm-1": 171, "symmetry": "A2″ (∥ c)", "relative_intensity": 5, "raman_active": false, "kinetic_energy": "Cl 80%, Al 19%", "motion": "bends AlCl₄ groups"}, {"frequency_cm-1": 175, "symmetry": "A2′", "relative_intensity": null, "raman_active": false, "kinetic_energy": "Cl 84%, Al 15%", "motion": "bends AlCl₄ groups"}, {"frequency_cm-1": 176, "symmetry": "A1′", "relative_intensity": null, "raman_active": true, "kinetic_energy": "Cl 82%, Al 16%", "motion": "bends AlCl₄ groups"}, {"frequency_cm-1": 176, "symmetry": "A1″", "relative_intensity": null, "raman_active": false, "kinetic_energy": "Cl 83%, Al 15%", "motion": "bends AlCl₄ groups"}, {"frequency_cm-1": 178, "symmetry": "E′ (⊥ c)", "relative_intensity": 17, "raman_active": true, "kinetic_energy": "Cl 84%, Al 15%", "motion": "bends AlCl₄ groups"}, {"frequency_cm-1": 179, "symmetry": "E″", "relative_intensity": null, "raman_active": true, "kinetic_energy": "Cl 85%", "motion": "bends AlCl₄ groups"}, {"frequency_cm-1": 180, "symmetry": "E′ (⊥ c)", "relative_intensity": 3, "raman_active": true, "kinetic_energy": "Cl 85%", "motion": "bends AlCl₄ groups"}, {"frequency_cm-1": 181, "symmetry": "E″", "relative_intensity": null, "raman_active": true, "kinetic_energy": "Cl 86%", "motion": "bends AlCl₄ groups"}, {"frequency_cm-1": 236, "symmetry": "E″", "relative_intensity": null, "raman_active": true, "kinetic_energy": "S 93%", "motion": "stretches Bi–S"}, {"frequency_cm-1": 236, "symmetry": "E″", "relative_intensity": null, "raman_active": true, "kinetic_energy": "S 93%", "motion": "stretches Bi–S"}, {"frequency_cm-1": 244, "symmetry": "A2′", "relative_intensity": null, "raman_active": false, "kinetic_energy": "S 100%", "motion": "stretches Ag–S"}, {"frequency_cm-1": 244, "symmetry": "A1′", "relative_intensity": null, "raman_active": true, "kinetic_energy": "S 99%", "motion": "stretches Ag–S"}, {"frequency_cm-1": 253, "symmetry": "E′ (⊥ c)", "relative_intensity": 8, "raman_active": true, "kinetic_energy": "S 85%", "motion": "stretches Ag–S"}, {"frequency_cm-1": 253, "symmetry": "E′ (⊥ c)", "relative_intensity": 24, "raman_active": true, "kinetic_energy": "S 85%", "motion": "stretches Ag–S"}, {"frequency_cm-1": 281, "symmetry": "A2″ (∥ c)", "relative_intensity": 16, "raman_active": false, "kinetic_energy": "S 86%", "motion": "stretches Bi–S"}, {"frequency_cm-1": 290, "symmetry": "A1″", "relative_intensity": null, "raman_active": false, "kinetic_energy": "S 85%", "motion": "stretches Bi–S"}, {"frequency_cm-1": 322, "symmetry": "E′ (⊥ c)", "relative_intensity": 0, "raman_active": true, "kinetic_energy": "S 94%", "motion": "stretches Ag–S and Bi–S"}, {"frequency_cm-1": 322, "symmetry": "E′ (⊥ c)", "relative_intensity": 13, "raman_active": true, "kinetic_energy": "S 94%", "motion": "stretches Ag–S and Bi–S"}, {"frequency_cm-1": 346, "symmetry": "A2″ (∥ c)", "relative_intensity": 0, "raman_active": false, "kinetic_energy": "Cl 99%", "motion": "stretches Al–Cl symmetrically"}, {"frequency_cm-1": 346, "symmetry": "A2′", "relative_intensity": null, "raman_active": false, "kinetic_energy": "Cl 96%", "motion": "stretches Al–Cl symmetrically"}, {"frequency_cm-1": 347, "symmetry": "A1′", "relative_intensity": null, "raman_active": true, "kinetic_energy": "Cl 98%", "motion": "stretches Al–Cl symmetrically"}, {"frequency_cm-1": 347, "symmetry": "A1″", "relative_intensity": null, "raman_active": false, "kinetic_energy": "Cl 99%", "motion": "stretches Al–Cl symmetrically"}, {"frequency_cm-1": 350, "symmetry": "A1′", "relative_intensity": null, "raman_active": true, "kinetic_energy": "S 94%", "motion": "stretches Bi–S"}, {"frequency_cm-1": 351, "symmetry": "A2′", "relative_intensity": null, "raman_active": false, "kinetic_energy": "S 92%", "motion": "stretches Bi–S"}, {"frequency_cm-1": 458, "symmetry": "E″", "relative_intensity": null, "raman_active": true, "kinetic_energy": "Al 66%, Cl 34%", "motion": "stretches Al–Cl antisymmetrically"}, {"frequency_cm-1": 458, "symmetry": "E″", "relative_intensity": null, "raman_active": true, "kinetic_energy": "Al 66%, Cl 34%", "motion": "stretches Al–Cl antisymmetrically"}, {"frequency_cm-1": 459, "symmetry": "E′ (⊥ c)", "relative_intensity": 2, "raman_active": true, "kinetic_energy": "Al 66%, Cl 34%", "motion": "stretches Al–Cl antisymmetrically"}, {"frequency_cm-1": 459, "symmetry": "E′ (⊥ c)", "relative_intensity": 86, "raman_active": true, "kinetic_energy": "Al 66%, Cl 34%", "motion": "stretches Al–Cl antisymmetrically"}, {"frequency_cm-1": 524, "symmetry": "A2″ (∥ c)", "relative_intensity": 100, "raman_active": false, "kinetic_energy": "Al 66%, Cl 34%", "motion": "stretches Al–Cl antisymmetrically"}, {"frequency_cm-1": 526, "symmetry": "A1″", "relative_intensity": null, "raman_active": false, "kinetic_energy": "Al 68%, Cl 32%", "motion": "stretches Al–Cl antisymmetrically"}, {"frequency_cm-1": 526, "symmetry": "A1′", "relative_intensity": null, "raman_active": true, "kinetic_energy": "Al 68%, Cl 32%", "motion": "stretches Al–Cl antisymmetrically"}, {"frequency_cm-1": 564, "symmetry": "A2′", "relative_intensity": null, "raman_active": false, "kinetic_energy": "Al 67%, Cl 33%", "motion": "stretches Al–Cl antisymmetrically"}]}, "structure": {"cell": {"a": 6.892, "c": 22.016}, "sites": [["Ag", "2b", 0, 0, 0.25], ["Ag", "2c", "1/3", "2/3", 0.25], ["Bi", "4f", "1/3", "2/3", 0.6709], ["Al", "4f", "1/3", "2/3", 0.0802], ["S", "6h", 0.3794, 0.0475, 0.25], ["Cl", "4f", "1/3", "2/3", 0.5157], ["Cl", "12i", 0.099, 0.7592, 0.1165]], "relaxed_in": "r²SCAN+rVV10", "starting_structure": "a calculated one from the Materials Project"}, "ground_state": {"method": "r²SCAN+rVV10", "program": "dft", "energy_above_hull_meV_per_atom": 6, "magnetic_order": "none"}, "notes_on_the_results": {"notes": ["The second strongest line, at 459 cm⁻¹, is 86% as strong as the strongest, so a small error could make them change places.", "The Born charges, as means over directions and each element's atoms, are 0.98 for Ag, 3.08 for Bi, 2.79 for Al, −1.37 for S and −1.20 for Cl. A line's dipole needn't follow from the mean Born charges, since their principal values run from 0.46 to 1.22 for Ag, from 2.35 to 3.66 for Al, from −2.13 to −0.91 for S and from −2.47 to −0.52 for Cl.", "The lowest vibration at Γ, at 14 cm⁻¹, is too near zero to tell whether the crystal would distort.", "The remaining notes are on the crystal's structure and ground state.", "The ground state's band edges weren't searched for again with spin–orbit coupling, so its gap with that may be too wide."]}, "run_times": {"this_property": ["r²SCAN+rVV10 finite-difference Γ-point phonons with their ground state (34 atoms, 32 k-points): 8.7 min on 16 vCPUs (Intel Xeon).", "r²SCAN DFPT permittivity and Born charges with their ground state (34 atoms, 32 k-points, further k-points of its own for the field's response): 87 s on 16 vCPUs (AMD EPYC).", "Together these used 2.7 vCPU-hours."]}}